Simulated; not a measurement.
{"material": "amorphous SiO₂/largely crystalline HfO₂ with an oxide layer of 75% Ce and 25% Al", "family": "dipole layers between amorphous silica and largely crystalline hafnia", "design": {"dopant": "Al", "codopant": "Ce", "share": 75}, "added_cations_1e14_per_cm2": {"Al": 1.81, "Ce": 5.44}, "method": "Learned potentials made this structure. NEP89 quenched the two films, and PET-MAD relaxed them, and then, with every mass set to 25 u, melted the middle of the stack at 5000 K, held it at 3200 K for 4.5 ps, cooled it to 1400 K in 9 ps and then to 100 K, and relaxed it. r²SCAN at 500 eV (PAW, Γ point, dipole correction) then relaxed it for up to 12 steps, towards 0.12 eV/Å. Atoms tagged 0 stayed where the potentials put them, and those tagged 2 moved as one body. The undoped stacks' and crystalline oxides' values were calculated beforehand in the DFT code, with the same PAW files. A threshold shift is the vacuum step of a blank, which is the same stack with a layer of HfO₂, less this stack's.", "check_against_measurements": "This method missed its check: for six elements, differences between mean shifts were 0.32 V off, where 0.25 was allowed and predicting no change gives 0.44. That supports a large change's direction, and not its size. The other quantities are unchecked. Measured with Al alone, in other stacks: +40 mV for each 10¹⁴/cm² (Suarez-Segovia et al., IEEE Electron Device Letters), and +0.12 V for 0.56 nm of its oxide (Zheng et al., IEEE Transactions on Electron Devices, 2022). No measured shift was compared for Ce.", "limits": "There is no silicon channel, gate metal or fixed charge, and the layer was put at the interface by hand. The potentials have no explicit long-range electrostatics. PET-MAD's energies favour large dipoles more than r²SCAN's do, so it probably exaggerates differences between layers. The slab's free faces can set its gap. The melt's height is fixed by an assumed volume for each oxide, which the added thickness mostly repeats.", "note": "This is one small glass. Its step scatters from glass to glass by 0.6 to 1.2 V, depending on the layer, so only the mean of many is a prediction. A state's shares are as the DFT code divides it among the atoms, and another division would give other shares.", "zero_of_the_shifts": "The blank only adds HfO₂ to HfO₂, which should shift nothing, yet its vacuum step lies 0.26 ± 0.05 V from that of the stack with no layer, for an unknown cause. So the zero of these shifts is unsure by about that much, and those from the blank were mostly more negative than the measured ones.", "threshold_shift_of_all_cells_V": {"mean": -0.369, "standard_error": 0.062, "cells": 121, "mean_from_the_stack_with_no_layer": -0.102}, "r2SCAN": {"vacuum_step_hafnia_less_silica_eV": -0.725, "slab_gap_eV": 1.141, "highest_filled_state_shares": {"Si": 0.01, "O": 0.93, "Hf": 0.05, "Al": 0.0, "Ce": 0.01}, "lowest_empty_state_shares": {"Si": 0.0, "O": 0.03, "Hf": 0.0, "Al": 0.0, "Ce": 0.96}, "threshold_shift_V": -0.803, "largest_force_left_eV_per_angstrom": 0.858, "dopants": {"Al": {"effective_coordination_number": 4.18, "oxygen_bond_angstrom": 1.813, "share_of_its_oxygens_on_Si": 0.0, "share_of_its_oxygens_on_Hf": 0.78}, "Ce": {"effective_coordination_number": 4.66, "oxygen_bond_angstrom": 2.217, "share_of_its_oxygens_on_Si": 0.5, "share_of_its_oxygens_on_Hf": 0.35}}, "Si_O_Si_bridges": 41, "oxygens_on_one_Si": 15, "O_O_bonds": 0}, "structure_from_the_learned_potentials": {"cell_angstrom": [10.5, 10.5, 29.0], "elements": "Si O O O O O O O O O Si O Si O O Si Si Si O O O O Si O O O O O Si O O Si O O O Si Si O O O O O O O O Si O Si O O Si Si Si O Si Si Si Si O O Si O O Si O O O Si O O Si O O O Hf Hf Hf O O Hf Hf O O O O Hf O O O Hf O O Hf O O O Hf O O Hf Hf Hf O Hf O O O O Hf O Hf O O O Hf Hf O O O O Hf O Hf O Hf O O O O Hf O O O O O O O Hf O O O O Hf Hf O O O O Al O O O O Ce Ce O O O Ce O Ce O O Ce O Al Ce", "tags": "10111111100010110000100100100100111111000100100010111111100011001100011121121111111122221112121212122121122122222111212221212212122211211121122211111111111111111111111", "positions_angstrom": [[6.741, 4.264, 11.341], [1.604, 3.578, 8.481], [9.078, 1.701, 9.301], [0.147, 3.24, 10.702], [7.706, 8.211, 11.746], [8.185, 9.807, 9.793], [6.952, 0.224, 12.093], [5.851, 4.599, 10.004], [5.709, 9.253, 10.26], [5.848, 6.997, 8.844], [1.526, 3.075, 6.948], [8.261, 9.441, 5.217], [9.298, 2.364, 10.735], [1.726, 1.472, 6.883], [9.778, 6.327, 11.711], [0.477, 0.074, 11.658], [8.939, 3.014, 5.863], [4.393, 4.19, 6.89], [9.164, 0.213, 7.34], [5.529, 4.785, 5.832], [4.122, 1.574, 12.946], [5.599, 0.946, 6.046], [9.341, 0.075, 5.723], [9.701, 1.156, 11.795], [7.541, 5.536, 7.401], [2.897, 3.779, 6.285], [1.898, 0.806, 11.808], [0.413, 10.182, 5.461], [8.28, 0.438, 8.661], [2.143, 7.118, 12.283], [4.138, 5.215, 8.123], [7.196, 8.347, 5.849], [1.615, 5.17, 10.681], [1.568, 0.098, 15.334], [0.503, 9.894, 10.163], [1.169, 1.164, 16.479], [1.58, 9.05, 9.288], [6.766, 4.503, 18.015], [1.435, 9.415, 7.701], [3.192, 10.084, 5.812], [8.231, 4.339, 5.16], [8.03, 3.298, 11.063], [5.116, 2.912, 7.586], [6.744, 0.899, 8.375], [8.374, 6.773, 9.593], [7.1, 5.345, 5.842], [7.702, 2.66, 6.887], [7.386, 6.855, 8.345], [3.058, 9.246, 9.92], [7.171, 6.848, 5.162], [1.584, 3.671, 10.1], [4.926, 5.785, 9.399], [3.314, 1.571, 11.565], [7.237, 5.754, 11.818], [4.441, 10.037, 9.653], [8.344, 6.797, 11.22], [7.124, 9.563, 11.016], [1.708, 10.411, 6.444], [7.702, 8.119, 7.379], [9.097, 1.572, 5.072], [8.044, 4.584, 16.818], [9.688, 3.415, 13.737], [4.488, 10.1, 8.041], [6.295, 1.896, 7.184], [1.421, 7.457, 9.577], [4.776, 9.4, 16.83], [5.653, 8.899, 5.867], [4.717, 10.113, 6.432], [10.487, 3.394, 6.374], [4.241, 0.96, 10.364], [2.225, 6.651, 10.74], [3.873, 6.449, 10.468], [4.675, 5.97, 23.928], [4.087, 3.881, 18.558], [5.834, 4.0, 14.498], [6.113, 9.473, 22.402], [2.746, 4.374, 16.33], [9.827, 6.979, 14.268], [8.738, 2.316, 19.72], [7.834, 4.057, 19.871], [2.326, 7.739, 19.791], [9.194, 4.138, 18.079], [1.042, 9.476, 20.203], [3.581, 9.27, 19.481], [2.233, 5.972, 23.877], [0.863, 2.472, 22.396], [9.925, 9.472, 23.928], [4.999, 0.723, 22.11], [1.507, 4.82, 18.012], [5.199, 5.82, 18.482], [3.182, 7.978, 14.866], [10.248, 7.722, 22.114], [5.337, 10.007, 18.59], [5.0, 7.721, 22.115], [1.678, 5.075, 14.823], [10.249, 4.223, 22.112], [8.444, 1.685, 17.91], [2.233, 2.472, 23.87], [1.071, 5.937, 20.276], [8.779, 4.22, 23.505], [6.116, 2.472, 22.407], [10.217, 5.974, 18.533], [9.925, 5.971, 23.928], [7.524, 7.588, 19.816], [3.611, 6.16, 19.726], [4.999, 4.22, 22.114], [2.274, 0.719, 21.914], [6.639, 2.074, 14.31], [0.864, 5.972, 22.402], [2.233, 9.475, 23.875], [3.527, 4.219, 23.502], [7.484, 2.474, 23.884], [7.527, 4.217, 21.921], [6.363, 1.333, 18.006], [2.412, 4.364, 19.74], [10.346, 9.312, 18.052], [7.526, 0.727, 21.921], [6.116, 2.905, 20.255], [7.526, 7.721, 21.92], [4.674, 9.471, 23.926], [3.527, 0.72, 23.5], [8.851, 5.801, 20.031], [6.113, 5.97, 22.404], [8.883, 6.109, 16.871], [3.528, 7.72, 23.504], [7.484, 9.475, 23.875], [1.947, 2.55, 16.463], [2.277, 4.223, 21.916], [7.178, 5.192, 15.457], [8.778, 7.721, 23.504], [9.927, 2.47, 23.925], [10.248, 0.721, 22.11], [6.304, 7.515, 18.174], [9.298, 7.86, 18.931], [4.674, 2.469, 23.929], [8.048, 2.996, 16.267], [1.628, 2.492, 20.118], [2.318, 0.602, 19.776], [7.484, 5.973, 23.877], [5.96, 7.855, 14.893], [6.31, 5.94, 20.281], [2.276, 7.721, 21.92], [0.864, 9.472, 22.4], [8.779, 0.721, 23.505], [4.108, 6.292, 16.853], [5.855, 3.7, 12.496], [2.819, 2.975, 10.864], [4.443, 3.543, 15.761], [5.239, 2.503, 18.812], [8.66, 10.278, 18.27], [7.878, 10.264, 14.766], [4.606, 5.54, 13.876], [1.358, 0.375, 17.965], [5.633, 0.255, 13.888], [1.148, 8.597, 14.552], [4.607, 9.28, 12.77], [0.232, 9.564, 12.873], [10.036, 8.759, 16.178], [0.296, 5.194, 13.226], [6.389, 9.289, 20.187], [8.143, 7.651, 15.348], [1.191, 7.61, 18.161], [10.036, 1.326, 16.482], [8.813, 1.581, 14.401], [4.116, 1.16, 19.091], [4.536, 7.85, 16.038], [4.48, 7.272, 12.994]]}, "structure_after_r2SCAN": {"cell_angstrom": [10.5, 10.5, 29.0], "elements": "Si O O O O O O O O O Si O Si O O Si Si Si O O O O Si O O O O O Si O O Si O O O Si Si O O O O O O O O Si O Si O O Si Si Si O Si Si Si Si O O Si O O Si O O O Si O O Si O O O Hf Hf Hf O O Hf Hf O O O O Hf O O O Hf O O Hf O O O Hf O O Hf Hf Hf O Hf O O O O Hf O Hf O O O Hf Hf O O O O Hf O Hf O Hf O O O O Hf O O O O O O O Hf O O O O Hf Hf O O O O Al O O O O Ce Ce O O O Ce O Ce O O Ce O Al Ce", "tags": "10111111100010110000100100100100111111000100100010111111100011001100011121121111111122221112121212122121122122222111212221212212122211211121122211111111111111111111111", "positions_angstrom": [[6.727, 4.336, 11.41], [1.604, 3.578, 8.481], [9.041, 1.752, 9.256], [0.026, 3.385, 10.623], [7.732, 8.223, 11.728], [8.224, 9.824, 9.805], [7.005, 0.229, 12.102], [5.833, 4.643, 10.074], [5.746, 9.316, 10.217], [5.848, 6.997, 8.844], [1.526, 3.075, 6.948], [8.261, 9.441, 5.217], [9.235, 2.436, 10.677], [1.726, 1.472, 6.883], [9.904, 6.505, 11.655], [0.415, 0.081, 11.591], [8.939, 3.014, 5.863], [4.393, 4.19, 6.89], [9.164, 0.213, 7.34], [5.529, 4.785, 5.832], [4.069, 1.523, 12.915], [5.599, 0.946, 6.046], [9.341, 0.075, 5.723], [9.704, 1.232, 11.707], [7.541, 5.536, 7.401], [2.897, 3.779, 6.285], [1.864, 0.726, 11.818], [0.413, 10.182, 5.461], [8.28, 0.438, 8.661], [2.181, 7.135, 12.283], [4.138, 5.215, 8.123], [7.196, 8.347, 5.849], [1.645, 5.19, 10.664], [1.469, 0.346, 15.068], [0.484, 9.91, 10.107], [1.111, 1.515, 16.126], [1.586, 9.054, 9.277], [6.674, 4.888, 17.738], [1.435, 9.415, 7.701], [3.192, 10.084, 5.812], [8.231, 4.339, 5.16], [7.9, 3.228, 11.11], [5.116, 2.912, 7.586], [6.744, 0.899, 8.375], [8.406, 6.791, 9.561], [7.1, 5.345, 5.842], [7.702, 2.66, 6.887], [7.386, 6.855, 8.345], [3.059, 9.251, 9.916], [7.171, 6.848, 5.162], [1.521, 3.705, 10.092], [4.916, 5.798, 9.402], [3.247, 1.538, 11.544], [7.415, 5.746, 11.816], [4.44, 10.05, 9.646], [8.431, 6.849, 11.182], [7.14, 9.572, 11.01], [1.708, 10.411, 6.444], [7.702, 8.119, 7.379], [9.097, 1.572, 5.072], [7.93, 4.932, 16.546], [9.566, 3.423, 13.563], [4.488, 10.1, 8.041], [6.295, 1.896, 7.184], [1.418, 7.466, 9.574], [4.787, 9.77, 16.506], [5.653, 8.899, 5.867], [4.717, 10.113, 6.432], [10.487, 3.394, 6.374], [4.19, 0.983, 10.332], [2.234, 6.675, 10.734], [3.873, 6.465, 10.471], [4.564, 6.362, 23.604], [3.926, 4.338, 18.317], [5.903, 3.901, 14.637], [6.003, 9.865, 22.077], [2.924, 4.634, 16.133], [9.867, 7.13, 14.197], [8.68, 2.678, 19.419], [7.724, 4.371, 19.571], [2.27, 8.128, 19.494], [9.118, 4.398, 17.662], [0.967, 9.863, 19.851], [3.51, 9.67, 19.14], [2.123, 6.364, 23.552], [0.753, 2.864, 22.072], [9.815, 9.864, 23.604], [4.888, 1.115, 21.786], [1.434, 5.158, 17.68], [5.099, 6.163, 18.342], [3.183, 8.191, 14.755], [10.137, 8.114, 21.789], [5.278, 10.459, 18.293], [4.89, 8.113, 21.79], [1.578, 5.369, 14.77], [10.139, 4.615, 21.788], [8.406, 2.067, 17.6], [2.123, 2.864, 23.545], [0.946, 6.337, 19.95], [8.669, 4.612, 23.181], [6.006, 2.864, 22.082], [10.174, 6.324, 18.215], [9.815, 6.363, 23.603], [7.459, 7.969, 19.494], [3.52, 6.551, 19.557], [4.889, 4.612, 21.789], [2.164, 1.111, 21.59], [6.582, 1.998, 14.185], [0.754, 6.364, 22.078], [2.123, 9.867, 23.55], [3.416, 4.611, 23.178], [7.374, 2.866, 23.56], [7.417, 4.609, 21.597], [6.359, 1.664, 17.702], [2.283, 4.755, 19.445], [10.338, 9.673, 17.843], [7.416, 1.119, 21.597], [5.968, 3.325, 19.806], [7.416, 8.113, 21.596], [4.564, 9.863, 23.601], [3.417, 1.112, 23.175], [8.749, 6.122, 19.643], [6.003, 6.362, 22.079], [8.718, 6.466, 16.673], [3.418, 8.112, 23.179], [7.373, 9.867, 23.55], [2.003, 2.839, 16.048], [2.166, 4.615, 21.591], [7.114, 5.479, 15.15], [8.668, 8.113, 23.18], [9.817, 2.862, 23.601], [10.137, 1.113, 21.786], [6.23, 7.834, 17.852], [9.258, 8.223, 18.658], [4.564, 2.861, 23.604], [7.746, 3.326, 15.956], [1.524, 2.875, 19.805], [2.266, 1.023, 19.433], [7.374, 6.365, 23.552], [5.827, 7.931, 14.764], [6.252, 6.358, 20.012], [2.166, 8.113, 21.595], [0.754, 9.864, 22.076], [8.669, 1.113, 23.18], [3.989, 6.626, 16.743], [5.786, 3.955, 12.607], [2.682, 2.935, 10.898], [4.68, 3.443, 16.142], [5.138, 2.95, 18.219], [8.696, 10.685, 17.983], [7.715, 10.161, 14.679], [4.249, 5.285, 14.297], [1.257, 0.807, 17.65], [5.501, 0.092, 13.808], [1.088, 8.747, 14.484], [4.722, 9.017, 12.606], [0.034, 9.61, 12.796], [9.98, 9.07, 15.962], [0.197, 5.293, 13.258], [6.315, 9.675, 19.841], [8.061, 7.947, 15.129], [1.167, 7.96, 17.836], [9.974, 1.763, 16.068], [8.704, 1.593, 14.08], [4.031, 1.586, 18.69], [4.51, 8.134, 15.967], [4.379, 7.047, 13.153]]}, "run_times": ["melt and quench of 2 cells with the learned potential PET-MAD, 64 runs (167 atoms): 2,063 to 5,557 s each on 4 vCPUs (AMD EPYC, Intel Xeon).", "r²SCAN relaxation, 128 runs (167 atoms): 404 to 10,695 s each on 16 vCPUs (AMD EPYC, Intel Xeon).", "HSE06 single point, 3 runs (167 atoms): 471 to 1,102 s each on 16 vCPUs (AMD EPYC, Intel Xeon)."]}